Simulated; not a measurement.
{"formula": "Tl3GaBr6", "space_group": "Cmc2_1", "property": "electric field gradients and quadrupole couplings", "method": {"name": "r²SCAN+rVV10", "program": "dft", "known_error": "In our tests on 74 crystals, 83 quadrupole couplings of various elements lay typically 10% from the measured ones, and within 25% four times in five, though small ones can be far off."}, "notes": ["The gradients are for atoms at rest. Vzz is the tensor's principal value of largest size. A coupling is the size of eQVzz/h, for the isotope's tabulated quadrupole moment Q (Stone, IAEA, INDC(NDS)-0833, 2021). A site's number counts its element's sites in the structure's order.", "Spin–orbit coupling is left out, which can move the gradients at and beside Tl. In our tests it moved some heavy elements' by next to nothing, and Bi's in Bi₂Se₃ by over half.", "We haven't compared a gradient at Tl1 and Tl2 with measurement, so the known error doesn't cover it.", "The remaining notes are on the crystal's structure and ground state.", "Without spin–orbit coupling, the gap in r²SCAN+rVV10 of a halide of Tl or Pb is typically about 10% too narrow."], "caution": "Some of these results are doubtful; see the notes after them.", "structure": {"cell": {"a": 11.559, "b": 16.328, "c": 7.741}, "sites": [["Tl", "4a", 0, 0.0983, 0], ["Tl", "8b", 0.1763, 0.4063, 0.0327], ["Ga", "4a", 0, 0.292, 0.5949], ["Br", "4a", 0, 0.2609, 0.3027], ["Br", "4a", 0, 0.4354, 0.6352], ["Br", "8b", 0.1668, 0.2427, 0.7311], ["Br", "8b", 0.1706, 0.0116, 0.2714]], "relaxed_in": "r²SCAN+rVV10", "starting_structure": "a calculated one from the Alexandria database"}, "values": {"sites": {"Tl1": {"Vzz_1e21_V_per_m2": 2.41, "asymmetry": 0.03}, "Tl2": {"Vzz_1e21_V_per_m2": 14.7, "asymmetry": 0.83}, "Ga": {"Vzz_1e21_V_per_m2": 1.97, "asymmetry": 0.53, "isotope": "69Ga", "quadrupole_coupling_size_MHz": 8.13, "highest_NQR_line_MHz": 4.25}, "Br1": {"Vzz_1e21_V_per_m2": 39.9, "asymmetry": 0.07, "Vzz_axis": "towards a neighbouring Ga", "isotope": "79Br", "quadrupole_coupling_size_MHz": 298, "highest_NQR_line_MHz": 149}, "Br2": {"Vzz_1e21_V_per_m2": 35.4, "asymmetry": 0.1, "Vzz_axis": "towards a neighbouring Ga", "isotope": "79Br", "quadrupole_coupling_size_MHz": 264, "highest_NQR_line_MHz": 132}, "Br3": {"Vzz_1e21_V_per_m2": 36.3, "asymmetry": 0.18, "Vzz_axis": "towards a neighbouring Ga", "isotope": "79Br", "quadrupole_coupling_size_MHz": 271, "highest_NQR_line_MHz": 136}, "Br4": {"Vzz_1e21_V_per_m2": -5.05, "asymmetry": 0.81, "Vzz_axis": "at 88° to its shortest bond (to Tl)", "isotope": "79Br", "quadrupole_coupling_size_MHz": 37.7, "highest_NQR_line_MHz": 20.8}}}, "ground_state": {"method": "r²SCAN+rVV10", "program": "dft", "energy_above_hull_meV_per_atom": 54, "magnetic_order": "none"}, "notes_on_the_results": {"notes": ["By Löwdin's projections, Br1's p orbital along the axis of Vzz holds 1.53 electrons, and the two across it 1.89 each on average; Br2's p orbital along the axis of Vzz holds 1.55 electrons, and the two across it 1.87 each on average; Br3's p orbital along the axis of Vzz holds 1.55 electrons, and the two across it 1.87 each on average. These counts move charge from anions to cations, so they compare only between sites with like neighbours, and to about 0.03 electron. In our tests such counts followed large changes of a gradient, but not always those of about 10%.", "Where the asymmetry is near 1, Vzz's sign and axis say little.", "The remaining notes are on the crystal's structure and ground state.", "The crystal's relaxation moved far from the starting structure.", "The crystal's strongest bonds, judged by their lengths, formed chains before its relaxation, and now form a three-dimensional network."]}, "run_times": {"this_property": ["r²SCAN+rVV10 single point with electric field gradients (20 atoms, 75 k-points): 57 s on 16 vCPUs (Intel Xeon).", "r²SCAN+rVV10 single point (20 atoms, 75 k-points): 36 s on 16 vCPUs (Intel Xeon).", "Together these used 25 vCPU-minutes."]}}